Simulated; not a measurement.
{"formula": "RbSrCuF6", "space_group": "Imma", "property": "band gap", "method": {"name": "HSE06, without phonons or spin–orbit coupling", "program": "dft", "known_error": "In our tests on 44 magnetic insulators of 3d metals, HSE06 missed the measured gap, mostly an edge of absorption, by 0.7 eV on average, and was usually too wide."}, "notes": ["Excitations within a partly filled d shell can absorb light far below this gap.", "Coordinates of k are in the reciprocal axes of the conventional cell.", "The remaining notes are on the crystal's structure and ground state.", "r²SCAN can choose the wrong magnetic order, or give one to a crystal that really has none."], "structure": {"cell": {"a": 7.329, "b": 7.98, "c": 9.96}, "sites": [["Rb", "4e", 0, 0.25, 0.5942], ["Sr", "4a", 0, 0, 0], ["Cu", "4c", 0.25, 0.25, 0.25], ["F", "4e", 0, 0.25, 0.1921], ["F", "4e", 0, 0.25, 0.8747], ["F", "16j", 0.2135, 0.0843, 0.3802]], "relaxed_in": "r²SCAN", "starting_structure": "a calculated one from the Alexandria database"}, "values": {"band_gap_eV": 3.5, "gap_type": "direct", "valence_top_at": "zone-boundary point k = (0.5, 0.5, 0)", "conduction_bottom_at": "zone-boundary point k = (0.5, 0.5, 0)", "least_direct_gap_eV": 3.5}, "ground_state": {"method": "r²SCAN", "program": "dft", "energy_above_hull_meV_per_atom": 21, "band_gap_eV": 1.36, "magnetic_order": "antiferromagnetic"}, "notes_on_the_results": {"notes": ["The conduction bands are as low at the zone-boundary point k = (0.5, 0, 0.5), to within 0.01 eV."]}, "run_times": {"this_property": ["HSE06 single point with band energies (18 atoms, 3×3×3 k-mesh, bands at 6 k-points, spin-polarised): 53 s on 16 vCPUs (Intel Xeon)."]}}